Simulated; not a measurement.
{"formula": "BaSrAs2", "space_group": "P-62m", "property": "Seebeck coefficient against doping and temperature", "of": {"carriers": "holes"}, "method": {"name": "Boltzmann equation at a constant relaxation time, on HSE06's bands with spin–orbit coupling, as our own script fitted them to its levels and r²SCAN's", "program": "The DFT code and BoltzTraP2 26.3.1", "known_error": "In our tests on 16 doped crystals with gaps under 1 eV in r²SCAN, it missed 66 measured coefficients by 20 μV/K in the median, and nine in ten by under 70."}, "notes": ["BoltzTraP2 interpolated the bands from 155 k-points that symmetry leaves distinct, and misses further points near the edges by about 1 meV.", "Each mass is that of one parabolic band with as many holes and the same conductivity or Seebeck coefficient. Those are of the holes alone, and count the undoped crystal's own among them.", "The values without an axis are for grains of all orientations side by side.", "While one sign of carrier conducts, the coefficient depends on how the relaxation time changes with energy, and not on its length. The second set of values has scattering in proportion to the density of states, which in doped crystals missed measurements by more, nearly always falling short, and sometimes had the wrong sign.", "Doping only moves the Fermi level in the static crystal's bands, which is crude at 10²¹ per cm³. Phonon drag and polarons are left out, and whether the crystal can be so doped or so heated isn't calculated."], "caution": "Some of these results are doubtful; see the notes after them.", "structure": {"cell": {"a": 8.446, "c": 6.439}, "sites": [["Ba", "3f", 0.3595, 0, 0], ["Sr", "3g", 0.6901, 0, 0.5], ["As", "2e", 0, 0, 0.1976], ["As", "4h", "1/3", "2/3", 0.3052]], "relaxed_in": "r²SCAN+rVV10", "starting_structure": "a calculated one from the Open Quantum Materials Database"}, "values": {"net_doping_per_cm3": [1e+18, 1e+19, 1e+20, 1e+21], "seebeck_coefficient_microvolt_per_K": {"300 K": [441, 248, 94, 34], "600 K": [545, 350, 174, 62], "900 K": [137, 412, 235, 90]}, "seebeck_coefficient_with_scattering_by_density_of_states_microvolt_per_K": {"300 K": [382, 193, 46, -15], "600 K": [472, 277, 98, -18], "900 K": [133, 329, 149, 0]}, "seebeck_coefficient_by_axis_microvolt_per_K": {"a": {"300 K": [440, 248, 94, 35], "600 K": [546, 351, 175, 64], "900 K": [488, 421, 236, 90]}, "c": {"300 K": [441, 249, 94, 33], "600 K": [544, 350, 173, 60], "900 K": [-73, 402, 234, 90]}}, "conductivity_over_relaxation_time_1e18_per_ohm_m_s": {"300 K": [0.041, 0.41, 3.6, 21], "600 K": [0.035, 0.35, 3.1, 18], "900 K": [0.048, 0.26, 2.4, 14]}, "conductivity_over_relaxation_time_by_axis_1e18_per_ohm_m_s": {"a": {"300 K": [0.032, 0.31, 2.8, 17], "600 K": [0.027, 0.26, 2.4, 14], "900 K": [0.027, 0.2, 1.9, 11]}, "c": {"300 K": [0.06, 0.6, 5.3, 31], "600 K": [0.051, 0.51, 4.6, 26], "900 K": [0.091, 0.39, 3.5, 21]}}, "undoped_seebeck_coefficient_microvolt_per_K": {"600 K": -392, "900 K": -351}, "undoped_seebeck_coefficient_with_scattering_by_density_of_states_microvolt_per_K": {"600 K": -379, "900 K": -274}, "undoped_seebeck_coefficient_by_axis_microvolt_per_K": {"a": {"600 K": 218, "900 K": 215}, "c": {"600 K": -590, "900 K": -496}}, "undoped_conductivity_over_relaxation_time_1e18_per_ohm_m_s": {"600 K": 0.0017, "900 K": 0.052}, "undoped_conductivity_over_relaxation_time_by_axis_1e18_per_ohm_m_s": {"a": {"600 K": 0.00064, "900 K": 0.016}, "c": {"600 K": 0.0039, "900 K": 0.12}}, "undoped_carriers_of_each_sign_per_cm3": {"600 K": 1.4e+16, "900 K": 5.1e+17}, "fermi_level_below_the_valence_band_top_eV": {"300 K": [-0.07, 0.0, 0.1, 0.33], "600 K": [-0.2, -0.08, 0.07, 0.29], "900 K": [-0.35, -0.19, 0.01, 0.25]}, "conductivity_mass_in_electron_masses": {"300 K": [0.68, 0.69, 0.78, 1.3], "600 K": [0.81, 0.82, 0.9, 1.6], "900 K": [1.1, 1.1, 1.2, 2.0]}, "seebeck_mass_in_electron_masses": {"300 K": [0.66, 0.67, 0.72, 1.1], "600 K": [0.75, 0.76, 0.82, 1.1], "900 K": [0.88, 0.89, 0.93, 1.1]}, "highest_power_factor_over_relaxation_time_1e10_W_per_m_K2_s": {"300 K": 3.5, "600 K": 10, "900 K": 16}, "doping_at_that_power_factor_per_cm3": {"300 K": 4e+20, "600 K": 3e+20, "900 K": 3e+20}, "seebeck_coefficient_at_that_power_factor_microvolt_per_K": {"300 K": 54, "600 K": 117, "900 K": 156}, "with_a_coefficient_of_at_least_100_microvolt_per_K": {"highest_power_factor_over_relaxation_time_1e10_W_per_m_K2_s": {"300 K": 3.3}, "doping_at_that_power_factor_per_cm3": {"300 K": 5e+19}, "seebeck_coefficient_at_that_power_factor_microvolt_per_K": {"300 K": 136}}, "gap_of_these_bands_eV": 0.82}, "ground_state": {"method": "r²SCAN+rVV10", "program": "dft", "energy_above_hull_meV_per_atom": 3, "magnetic_order": "none"}, "notes_on_the_results": {"notes": ["The bands are r²SCAN's, corrected by a fit to HSE06's own levels at 34 k-points. Near the edges the fit misses a point that is left out of it by about 3 meV, on average.", "The bands have a gap of 0.82 eV, against a gap of 0.51 eV in r²SCAN with spin–orbit coupling. HSE06 was made self-consistent on a thin k-mesh, which can widen a narrow gap by about 0.05 eV.", "Within 0.3 eV of their top, the valence bands have maxima at Γ (one valley) and at Γ (one valley, 0.19 eV lower).", "The undoped crystal's own electrons and holes change the coefficient by 10 μV/K or more up to 10¹⁹ per cm³ at 900 K, and the second set's often at heavier doping and lower temperature too. Those values hang on the gap, and on giving electrons and holes the same relaxation time.", "The undoped values hang on the gap, and the coefficient above all on the assumption that electrons and holes have the same relaxation time. At 600 K they hold only for a perfect crystal, since a real one's defects can outnumber so few carriers. At 300 K the gap is too wide for the sums to give them.", "The highest power factor is sought among the dopings of 10¹⁷ to 10²¹ per cm³ that give the coefficient the carriers' own sign, and leave the Fermi level within 0.5 eV of the gap. At 300 K its coefficient is under 100 μV/K in size, so the carriers' own conduction of heat would leave a poor thermoelectric.", "The remaining notes are on the crystal's structure and ground state.", "At its size, the gap in r²SCAN+rVV10 is typically 20 to 40% too narrow, by our tests, and can be under half the real one."]}, "run_times": {"this_property": ["r²SCAN single point, 2 runs (12 atoms): 16 s (36 k-points) and 22 s (150 k-points) on 4 vCPUs (AMD EPYC).", "r²SCAN single point with band energies (12 atoms, 80 k-points, bands at 64 k-points): 20 s on 16 vCPUs (AMD EPYC).", "r²SCAN single point with band energies, 2 runs (12 atoms, 80 k-points): 17 s (bands at 6 k-points) and 45 s (bands at 13 k-points) on 4 vCPUs (AMD EPYC).", "r²SCAN+SOC single point with band energies, 6 runs (12 atoms, 80 k-points): from 14 s (bands at 4 k-points) to 65 s (bands at 87 k-points) on 16 vCPUs (AMD EPYC), summing to 3.4 min.", "Gaussian-process model of a hybrid's correction to the bands, 3 runs: 1 to 2 s each on 4 vCPUs (AMD EPYC), summing to 5 s.", "HSE06+SOC single point with band energies, 3 runs (12 atoms, 12 k-points, light settings): from 2.2 min (bands at 9 k-points) to 2.5 min (bands at 12 k-points) on 32 vCPUs (AMD EPYC), summing to 7.1 min.", "BoltzTraP2, band interpolation and Boltzmann transport (12 atoms, 18 bands, 155 irreducible k-points): 12 s on 4 vCPUs (AMD EPYC).", "BoltzTraP2, band interpolation and search for valleys (12 atoms, 18 bands, 155 irreducible k-points): 6 s on 4 vCPUs (AMD EPYC).", "Together these used 4.9 vCPU-hours."]}}